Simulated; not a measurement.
{"formula": "Mg5VI12", "space_group": "C2/m", "property": "relaxed structure and formation energy", "method": {"name": "r²SCAN+U+rVV10 (U = 1 eV on V)", "program": "our DFT code", "known_error": "On oxides and halides with a U in our tests, it missed measured formation enthalpies by 0.03 eV per atom and volumes by 2% on average. Its competing phases and elements may have used any of our builds. Put on one zero, their energies agreed within 0.13 meV per atom in nine of ten, but about one magnetic run in fifty ended in another state."}, "notes": ["A learned potential took the relaxation's first steps, and DFT finished it. No distortion of lower symmetry was looked for, except any that an order of spins or orbitals brings, so the crystal may be unstable against one.", "The values with spin–orbit coupling rest on a further run, with no atom moved and the spins started along c. All the others leave it out. In our tests on six compounds, our DFT code and VASP differed by 0.01 eV per atom on average in the coupling's effect on the formation energy.", "The hull is built from a list of measured and predicted phases of these elements, in the same method. Most of those were relaxed by a learned potential and then loosely by DFT, which in a few left the potential's cell as it was.", "The energies of the metals with a U, and of O₂, F₂ and Cl₂, each have a shift that is fitted to measured formation enthalpies.", "A label such as Mg1 counts that element's sites, in the structure's order.", "The formation energy is relative to hcp Mg, V's fitted energy and solid I₂.", "In our tests on five chlorides and bromides, the gap in r²SCAN with a U was up to 1.5 eV too narrow.", "r²SCAN+U+rVV10 can choose the wrong magnetic order, or give one to a crystal that really has none."], "values": {"formation_energy_eV_per_atom": -1.148, "energy_above_hull_meV_per_atom": 0, "band_gap_eV": 3.14, "density_g_per_cm3": 4.6, "volume_Å3_per_atom": 34.02, "magnetic_order": "antiferromagnetic", "kind_of_order_is_decided_in_this_method": true, "net_moment_μB_per_formula_unit": 0.0, "formation_energy_with_spin_orbit_eV_per_atom": -1.13, "band_gap_with_spin_orbit_eV": 3.12, "dimensions_of_bonding": 2, "is_polar": false, "nearest_neighbours_Å": {"V–I": 2.87, "Mg–I": 2.92}, "neighbours": {"Mg1, Mg2 and Mg3": "6 I at 2.92 Å [MgI₆ octahedron]", "V": "6 I at 2.87 Å [VI₆ octahedron]", "I1 and I3": "1 V at 2.87 Å and 2 Mg at 2.92 Å", "I2 and I4": "3 Mg at 2.92 Å"}, "lowest_mixture_of_other_formulas": [{"formula": "MgI2", "space_group": "P-3m1", "share_of_atoms": 0.5, "formation_energy_eV_per_atom": -1.223, "structure_is_from": "the Materials Project"}, {"formula": "Mg2VI6", "space_group": "P-31m", "share_of_atoms": 0.5, "formation_energy_eV_per_atom": -1.074, "structure_is_by_analogy": true}], "energy_above_that_mixture_meV_per_atom": 0}, "structure": {"cell": {"a": 7.173, "b": 12.427, "c": 13.947, "beta": 99.86}, "sites": [["Mg", "2a", 0, 0, 0], ["Mg", "4g", 0, 0.3333, 0], ["Mg", "4h", 0, 0.1667, 0.5], ["V", "2d", 0, 0.5, 0.5], ["I", "4i", 0.2117, 0, 0.6199], ["I", "4i", 0.3737, 0, 0.1215], ["I", "8j", 0.2041, 0.3359, 0.6199], ["I", "8j", 0.126, 0.1667, 0.8781]], "relaxed_in": "r²SCAN+U+rVV10 (U = 1 eV on V)", "before_relaxation": {"source": "a guess, made by putting other elements into another crystal's structure, and relaxing or resizing it with learned potentials", "space_group": "C2/m", "cell": {"a": 7.242, "b": 12.549, "c": 15.378, "beta": 90.08}, "sites": [["Mg", "2a", 0, 0, 0], ["Mg", "4g", 0, 0.3335, 0], ["Mg", "4h", 0, 0.1665, 0.5], ["V", "2d", 0, 0.5, 0.5], ["I", "4i", 0.1736, 0, 0.6063], ["I", "4i", 0.334, 0, 0.1088], ["I", "8j", 0.1636, 0.3367, 0.6063], ["I", "8j", 0.1666, 0.1666, 0.8916]]}}, "notes_on_the_results": {"notes": ["Through their 6 I, Mg1 and Mg2 each share edges with 6 Mg. Through its 6 I, Mg3 shares edges with 3 Mg and 3 V. Through its 6 I, V shares edges with 6 Mg.", "The strongest bonds, judged by their lengths, form layers, and the shortest contact between those is I–I at 4.26 Å.", "Another structure of this formula, one built by analogy with a form of Mg₅VCl₁₂, in space group C2/m too, lies 5 meV per atom above the crystal, which counts as a tie, and its volume is about 2% larger.", "The spins lie 7.2 Å or more apart and hardly couple, so they would be paramagnetic at all but the lowest temperatures.", "Occupations of the d shells' natural orbitals, out of 1 for each spin, with U = 1 eV on V: V, majority 0.99 × 3, 0.20, 0.19 and minority 0.14 × 2, 0.03 × 3.", "Whether the band gap is direct is left open, since the calculated cell, of 36 atoms, is nearly 6 copies of a smaller one, whose bands it folds together."]}, "run_times": {"relaxation_and_ground_state": ["The learned potential PET-OMat, first guess at the structure, which DFT may not use (18 atoms): 11 s on 4 vCPUs (AMD EPYC).", "Our DFT code, r²SCAN+U+rVV10 single point, 14 runs (spin-polarised): from 9 s (18 atoms, 16 k-points, light settings) to 40 s (36 atoms, 24 k-points, light settings) on 16 vCPUs, summing to 4.5 min.", "Our DFT code, r²SCAN+U+rVV10 single point (18 atoms, 16 k-points, light settings): 16 s on 4 vCPUs (AMD EPYC).", "Our DFT code, r²SCAN+U+rVV10 relaxation, 6 runs (spin-polarised): from 18 s (18 atoms, 16 k-points, 2 steps) to 97 s (36 atoms, 48 k-points, 2 steps) on 16 vCPUs (Intel Xeon), summing to 5.1 min.", "Our DFT code, r²SCAN+U+rVV10 single point with band energies, 3 runs (36 atoms, spin-polarised): from 43 s (8 k-points, bands at 10 k-points) to 4.0 min (48 k-points, bands at 85 k-points) on 16 vCPUs (Intel Xeon), summing to 8.6 min.", "Our DFT code, r²SCAN+U+rVV10+SOC single point with band energies (36 atoms, 8 k-points, bands at 10 k-points): 3.2 min on 16 vCPUs (Intel Xeon).", "Together these used 5.7 vCPU-hours."]}}